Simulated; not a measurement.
{"material": "amorphous Si₈₄Zr₁₆ oxynitride with 7% N", "family": "silicate glasses and oxynitrides", "design": {"base": "Si", "second": "Zr", "second_percent": 16, "third": null, "third_percent": 0, "fourth": null, "fourth_percent": 0, "nitrogen": 7}, "nominal_atomic_percent": {"N": 4.61, "O": 61.29, "Si": 28.65, "Zr": 5.46}, "method": "One cell of this glass, which learned potentials quenched from the melt and DFT then relaxed. One cell's values scatter about the glass's. Springs kept the hot anions from pairing. So fast a quench leaves more disorder than a real glass has, and the composition may really crystallise or unmix. VASP then calculated the cells in r²SCAN+rVV10 at one k-point, without spin. A cell counts as relaxed if no force is over 0.15 eV/Å. A learned potential proposes how the ions follow a strain or a field, and directions in which it slides are pinned. That can leave one cell's modulus a fifth too high. The moduli are Voigt's averages, an upper bound. Neighbours are counted within 1.32 times the cation's usual distance to its three nearest anions, and their means are over the cations. The mean bond length averages each kind of bond's median. The formation energy is from the elements' crystals and molecules, whose runs had their own cutoff and k-meshes, with no correction. The electrons' responses are plain r²SCAN's. The spectrum is of independent electrons on a finer mesh, with the empty bands raised by HSE06's shift. Tauc's line is fitted where α is 30,000 to 200,000 per cm, and no gap is given where it ends well below the cells' lowest transitions. The index is at 633 nm, from ε∞ in a finite field, with that spectrum's dispersion.", "check_against_measurements": {"summary": "Against measurements on dense films and bulk glasses of oxides and oxynitrides, this method's mean error, and its root-mean-square error in a change, were: density 1% low and 5% (45 cases); Young's modulus 18% low and 21% (29 cases); index 1% high and 3% (34 cases); dielectric constant κ 3% low and 37% (76 cases); Tauc gap 13% low and 23% (31 cases, and 1 with no value). Over amorphous materials of all sorts, they were 1% high and 2% for 50 bond lengths, and 1% high and 13% for 53 coordination numbers. No formation energy or thermal conductivity was compared.", "properties": {"density": {"bar": "met", "least_change_taken_as_resolved": "12%"}, "Young's modulus": {"bar": "missed, with an error in a change of 21% (23% among films), against a bar of 11% and 64% for predicting no change", "least_change_taken_as_resolved": "26%"}, "refractive index": {"bar": "missed, with an error in a change of 4.1% among films, against a bar of 3.5% and 19% for predicting no change", "least_change_taken_as_resolved": "7%"}, "dielectric constant κ": {"bar": "missed, with an error in a change of 37% (45% among films), against a bar of 15% and 90% for predicting no change", "least_change_taken_as_resolved": "57%"}, "Tauc gap": {"bar": "missed, with an error in a change of 23%, against a bar of 9% and 39% for predicting no change", "least_change_taken_as_resolved": "26%"}, "mean bond length": {"bar": "missed, with an error in a change of 2.7% among films, against a bar of 2% and 22% for predicting no change", "least_change_taken_as_resolved": "4%"}, "mean coordination number": {"bar": "missed, with an error in a change of 13% (15% among films), against a bar of 10% and 69% for predicting no change", "least_change_taken_as_resolved": "17%"}}}, "atoms_in_the_cell": {"N": 4, "O": 60, "Si": 28, "Zr": 5}, "density_g_per_cm3": 2.556, "youngs_modulus_gpa": 71.068, "mean_coordination": 4.182, "mean_bond_length_angstrom": 1.703, "formation_energy_ev_per_atom": -2.911, "static_dielectric_constant": 4.99, "refractive_index": 1.563, "tauc_gap_ev": 4.775, "bulk_modulus_gpa": 53.587, "shear_modulus_gpa": 27.783, "electronic_dielectric_constant": 2.402, "hse06_gap_between_levels_at_gamma_ev": 4.937, "failures": [], "structure_from_the_learned_potential": {"cubic_cell_side_angstrom": 11.36, "positions_angstrom": {"N": [[1.571, 4.871, 0.702], [9.646, 0.662, 5.836], [0.675, 3.943, 8.665], [11.31, 4.134, 5.941]], "O": [[8.421, 3.693, 1.975], [5.161, 8.942, 6.299], [3.37, 10.299, 7.679], [1.351, 6.322, 7.161], [5.919, 6.613, 9.191], [1.553, 8.617, 8.682], [0.958, 0.147, 0.795], [8.051, 4.836, 11.052], [8.476, 9.956, 9.863], [10.898, 4.608, 2.607], [2.895, 1.854, 1.115], [10.395, 5.992, 7.538], [0.761, 11.058, 5.078], [2.95, 3.546, 10.348], [0.688, 1.959, 2.686], [3.885, 6.334, 7.792], [8.391, 6.805, 9.419], [6.544, 0.319, 9.688], [3.365, 10.432, 4.997], [10.488, 7.859, 2.683], [3.224, 6.054, 5.307], [1.442, 9.161, 3.429], [3.579, 6.196, 10.478], [2.517, 8.4, 6.153], [4.962, 1.84, 10.901], [11.209, 1.511, 7.736], [9.912, 9.812, 4.388], [10.003, 3.019, 11.348], [0.633, 7.17, 4.87], [4.252, 4.17, 0.872], [8.15, 0.224, 3.658], [3.023, 4.023, 6.908], [10.719, 9.567, 6.842], [11.01, 10.822, 10.008], [7.109, 10.267, 7.555], [8.784, 7.16, 0.729], [8.78, 0.742, 8.434], [10.437, 8.32, 9.651], [7.395, 2.253, 5.261], [2.335, 10.695, 10.051], [5.423, 4.734, 6.201], [7.33, 7.706, 7.155], [9.694, 2.583, 3.962], [7.398, 9.406, 5.071], [4.795, 2.051, 6.639], [2.404, 2.087, 5.302], [8.954, 2.96, 7.16], [8.201, 9.09, 2.559], [2.46, 0.098, 2.942], [1.924, 4.351, 3.456], [7.481, 2.276, 11.246], [0.975, 1.713, 10.068], [1.385, 6.723, 2.473], [10.478, 5.68, 10.624], [2.429, 1.766, 7.9], [8.878, 5.027, 4.297], [7.631, 5.169, 7.453], [6.424, 2.816, 8.834], [9.968, 9.475, 0.647], [4.017, 8.503, 9.438]], "Si": [[0.591, 7.807, 3.344], [0.398, 4.953, 7.337], [2.825, 9.545, 9.012], [8.941, 6.167, 10.794], [7.273, 6.526, 8.295], [4.337, 6.918, 9.228], [9.347, 8.366, 1.65], [1.117, 5.137, 2.301], [9.963, 9.66, 10.407], [10.635, 10.62, 5.593], [1.041, 2.278, 8.514], [9.448, 4.036, 3.153], [6.378, 1.867, 10.13], [3.819, 2.73, 0.161], [3.973, 5.28, 6.552], [1.73, 1.054, 1.889], [1.992, 10.519, 4.138], [6.758, 9.083, 6.519], [1.005, 0.13, 10.56], [3.239, 2.414, 6.65], [3.095, 4.915, 11.31], [3.667, 9.537, 6.29], [8.644, 1.44, 4.639], [8.365, 9.977, 3.905], [7.721, 10.969, 8.871], [1.98, 6.954, 5.765], [9.657, 1.5, 7.327], [8.484, 3.429, 0.367]], "Zr": [[11.244, 7.999, 7.939], [0.914, 2.975, 4.408], [9.315, 4.734, 6.22], [0.198, 4.049, 10.724], [6.461, 3.141, 6.874]]}}, "structure_relaxed_by_dft": {"cubic_cell_side_angstrom": 11.363, "positions_angstrom": {"N": [[1.577, 4.887, 0.71], [9.653, 0.672, 5.847], [0.668, 3.94, 8.671], [11.313, 4.14, 5.931]], "O": [[8.43, 3.67, 1.969], [5.165, 8.944, 6.306], [3.362, 10.303, 7.68], [1.344, 6.319, 7.172], [5.927, 6.614, 9.175], [1.549, 8.61, 8.677], [0.953, 0.129, 0.794], [8.067, 4.84, 11.05], [8.48, 9.948, 9.861], [10.892, 4.621, 2.573], [2.87, 1.856, 1.103], [10.384, 5.975, 7.533], [0.764, 11.064, 5.096], [2.938, 3.553, 10.351], [0.657, 1.971, 2.662], [3.869, 6.336, 7.798], [8.405, 6.814, 9.415], [6.547, 0.316, 9.687], [3.369, 10.436, 4.999], [10.496, 7.865, 2.682], [3.209, 6.052, 5.311], [1.443, 9.17, 3.441], [3.596, 6.189, 10.479], [2.522, 8.399, 6.157], [4.95, 1.832, 10.901], [11.227, 1.507, 7.741], [9.92, 9.818, 4.399], [10.006, 3.01, 11.326], [0.617, 7.186, 4.89], [4.252, 4.159, 0.873], [8.17, 0.237, 3.658], [3.022, 4.02, 6.902], [10.719, 9.586, 6.868], [11.012, 10.824, 9.998], [7.118, 10.273, 7.551], [8.803, 7.167, 0.721], [8.795, 0.734, 8.449], [10.451, 8.309, 9.674], [7.433, 2.293, 5.264], [2.335, 10.691, 10.055], [5.423, 4.747, 6.217], [7.346, 7.711, 7.149], [9.718, 2.593, 3.966], [7.404, 9.418, 5.069], [4.803, 2.056, 6.623], [2.39, 2.073, 5.307], [8.973, 2.965, 7.199], [8.212, 9.098, 2.559], [2.44, 0.118, 2.953], [1.904, 4.34, 3.473], [7.469, 2.281, 11.244], [0.985, 1.704, 10.073], [1.393, 6.724, 2.503], [10.5, 5.682, 10.622], [2.444, 1.77, 7.91], [8.888, 5.037, 4.282], [7.635, 5.167, 7.456], [6.406, 2.821, 8.839], [9.977, 9.49, 0.649], [4.016, 8.504, 9.439]], "Si": [[0.59, 7.815, 3.357], [0.393, 4.945, 7.341], [2.818, 9.539, 9.01], [8.96, 6.173, 10.789], [7.287, 6.531, 8.288], [4.344, 6.92, 9.229], [9.357, 8.376, 1.648], [1.118, 5.139, 2.309], [9.97, 9.66, 10.408], [10.637, 10.628, 5.61], [1.051, 2.281, 8.521], [9.456, 4.041, 3.141], [6.367, 1.862, 10.131], [3.809, 2.725, 0.158], [3.967, 5.286, 6.555], [1.708, 1.057, 1.883], [1.991, 10.531, 4.148], [6.764, 9.087, 6.515], [1.004, 0.122, 10.56], [3.241, 2.41, 6.646], [3.099, 4.92, 11.324], [3.67, 9.539, 6.293], [8.666, 1.45, 4.644], [8.376, 9.987, 3.905], [7.727, 10.967, 8.873], [1.969, 6.956, 5.777], [9.67, 1.501, 7.344], [8.489, 3.424, 0.357]], "Zr": [[11.231, 7.992, 7.945], [0.892, 2.955, 4.415], [9.309, 4.719, 6.209], [0.207, 4.046, 10.732], [6.462, 3.151, 6.876]]}}, "run_times": ["melt and quench on the learned potential PET-MAD-S 1.6 (with VASP's single points, to correct its pressure), 6 runs (97 to 105 atoms): 2,674 to 5,400 s each on 4 vCPUs (AMD EPYC, Intel Xeon).", "r²SCAN+rVV10 relaxation in VASP, 6 runs (97 to 105 atoms): 211 to 771 s each on 16 vCPUs (AMD EPYC, Intel Xeon).", "r²SCAN response to a field in VASP, 4 runs (97 to 102 atoms): 866 to 2,242 s each on 16 vCPUs (AMD EPYC).", "r²SCAN response to a field in VASP (again, by damped steps, as the Born charges had missed their sum rule), 3 runs (97 atoms): 1,532 to 2,454 s each on 16 vCPUs (AMD EPYC, Intel Xeon).", "r²SCAN+rVV10 force constants in VASP, 4 runs (97 to 102 atoms): 476 to 696 s each on 16 vCPUs (AMD EPYC).", "r²SCAN+rVV10 elastic constants in VASP, 6 runs (97 to 105 atoms): 526 to 1,391 s each on 16 vCPUs (AMD EPYC, Intel Xeon).", "HSE06 levels in VASP, 4 runs (97 to 102 atoms): 143 to 229 s each on 16 vCPUs (AMD EPYC, Intel Xeon).", "r²SCAN optical spectrum in VASP, 4 runs (97 to 102 atoms): 311 to 644 s each on 16 vCPUs (AMD EPYC)."]}